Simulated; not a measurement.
{"formula": "RbPt2Te3", "space_group": "R-3m", "property": "band gap", "method": {"name": "HSE06, without phonons or spin–orbit coupling, but for the values that name the coupling", "program": "dft", "known_error": "In our tests on nine compounds of Pd, Pt or Ir without moments, none an oxide, fluoride or chloride, HSE06 missed the measured gap by 0.3 eV on average, either way."}, "notes": ["The change that spin–orbit coupling makes to the gap is from HSE06 made self-consistent with it.", "Coordinates of k are in the reciprocal axes of the conventional cell."], "values": {"band_gap_eV": 0.99, "gap_type": "direct", "valence_top_at": "zone-boundary point k = (0, 0.5, 1)", "conduction_bottom_at": "zone-boundary point k = (0, 0.5, 1)", "least_direct_gap_eV": 0.99, "band_gap_with_spin_orbit_eV": 0.81, "least_direct_gap_with_spin_orbit_eV": 0.81}, "structure": {"cell": {"a": 7.946, "c": 20.178}, "sites": [["Rb", "6c", 0, 0, 0.2084], ["Pt", "3a", 0, 0, 0], ["Pt", "9e", 0.5, 0, 0], ["Te", "18h", 0.1621, 0.8379, 0.6013]], "relaxed_in": "r²SCAN+rVV10", "starting_structure": "a calculated one, made by putting other elements into a structure from the Materials Project or the Crystallography Open Database and relaxing it with the learned potential PET-OMat"}, "ground_state": {"method": "r²SCAN+rVV10", "program": "dft", "energy_above_hull_meV_per_atom": 0, "band_gap_eV": 0.66, "band_gap_with_spin_orbit_eV": 0.47, "magnetic_order": "none"}, "notes_on_the_results": {"notes": ["The coupling changes the ground state's gap by at most a third, and on average narrows its direct gaps by under a third of the least one, so the bands are taken not to be inverted by it."]}, "run_times": {"this_property": ["HSE06 single point with band energies, 2 runs (12 atoms, bands at 2 k-points): 21 s (25 k-points) and 37 s (50 k-points) on 16 vCPUs (AMD EPYC).", "HSE06 single point, 2 runs (12 atoms): 10 s (25 k-points) and 13 s (50 k-points) on 16 vCPUs (AMD EPYC).", "HSE06+SOC single point with band energies (12 atoms, 25 k-points, bands at 1 k-point): 57 s on 32 vCPUs (AMD EPYC).", "Together these used 52 vCPU-minutes."]}}